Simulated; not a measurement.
{"formula": "Sc4Sb3Te", "space_group": "Cmmm", "property": "relaxed structure and formation energy", "method": {"name": "r²SCAN+rVV10", "program": "dft", "known_error": "On compounds with a large volume per atom in our tests, it missed measured formation enthalpies by 0.06 eV per atom and volumes by 1.7% on average. Its competing phases and elements may have used one too. Put on one zero, their energies agreed within 0.13 meV per atom in nine of ten, but about one magnetic run in fifty ended in another state."}, "notes": ["A learned potential took the relaxation's first steps, and DFT finished it. No distortion of lower symmetry was looked for, except any that an order of spins or orbitals brings, so the crystal may be unstable against one.", "The values with spin–orbit coupling rest on a further run, with no atom moved. All the others leave it out.", "The hull is built from a list of measured and predicted phases of these elements, in the same method. Most of those were relaxed by a learned potential and then loosely by DFT, which in a few left the potential's cell as it was.", "In our tests the cohesive energies of 22 transition metals missed by 0.4 eV per atom on average, and a compound carries its elements' errors in proportion.", "The states at the Fermi level are averaged over about 0.1 eV.", "A label such as Sc1 counts that element's sites, in the structure's order.", "The formation energy is relative to hcp Sc (ferromagnetic in r²SCAN+rVV10, unlike the real metal; the moments lower it by about 40 meV per atom), rhombohedral Sb and trigonal Te.", "Our list of phases has no other structure of this formula, so none was compared."], "structure": {"cell": {"a": 8.286, "b": 11.716, "c": 4.142}, "sites": [["Sc", "4g", 0.2569, 0, 0], ["Sc", "4j", 0, 0.253, 0.5], ["Sb", "2c", 0.5, 0, 0.5], ["Sb", "4e", 0.25, 0.25, 0], ["Te", "2d", 0, 0, 0.5]], "relaxed_in": "r²SCAN+rVV10", "before_relaxation": {"source": "a calculated one from the Alexandria database", "space_group": "Cmmm", "cell": {"a": 8.323, "b": 11.763, "c": 4.168}, "sites": [["Sc", "4g", 0.2565, 0, 0], ["Sc", "4j", 0, 0.2527, 0.5], ["Sb", "2c", 0.5, 0, 0.5], ["Sb", "4e", 0.25, 0.25, 0], ["Te", "2d", 0, 0, 0.5]]}}, "values": {"formation_energy_eV_per_atom": -1.207, "energy_above_hull_meV_per_atom": 8, "cohesive_energy_eV_per_atom": 4.68, "band_gap_eV": 0.0, "states_at_fermi_level_per_eV_per_atom": 0.29, "unenhanced_sommerfeld_coefficient_mJ_per_K2_per_mol_of_atoms": 0.67, "density_g_per_cm3": 5.56, "volume_Å3_per_atom": 25.13, "magnetic_order": "none", "formation_energy_with_spin_orbit_eV_per_atom": -1.206, "band_gap_with_spin_orbit_eV": 0.0, "states_at_fermi_level_with_spin_orbit_per_eV_per_atom": 0.29, "dimensions_of_bonding": 3, "is_polar": false, "nearest_neighbours_Å": {"Sc–Sb": 2.89, "Sc–Te": 2.96}, "neighbours": {"Sc1": "4 Sb (2 at 2.89 and 2 at 2.93 Å) and 2 Te at 2.97 Å", "Sc2": "5 Sb (1 at 2.89 and 4 at 2.93 Å) and 1 Te at 2.96 Å", "Sb1": "6 Sc at 2.89 Å [octahedron]", "Sb2": "6 Sc at 2.93 Å [octahedron]", "Te": "6 Sc (2 at 2.96 and 4 at 2.97 Å) [TeSc₆ octahedron]"}, "lowest_mixture_of_other_formulas": [{"formula": "Sc6Sb5Te", "space_group": "C2/m", "share_of_atoms": 0.5, "formation_energy_eV_per_atom": -1.189, "structure_is_from": "Alexandria"}, {"formula": "Sc3Sb2Te", "space_group": "P6_3/mmc", "share_of_atoms": 0.5, "formation_energy_eV_per_atom": -1.24, "structure_is_by_analogy": true}], "energy_above_that_mixture_meV_per_atom": 8}, "notes_on_the_results": {"notes": ["The relaxed crystal is itself among the listed phases, one from Alexandria.", "No lower state came from starting with parallel spins."]}, "run_times": {"relaxation_and_ground_state": ["The learned potential PET-MAD, first guess at the structure, which DFT may not use (8 atoms): 12 s on 4 vCPUs (Intel Xeon).", "r²SCAN+rVV10 single point, 5 runs (8 atoms): from 8 s (54 k-points, spin-polarised) to 26 s (144 k-points, spin-polarised, light settings) on 4 vCPUs, summing to 69 s.", "r²SCAN+rVV10 relaxation (8 atoms, 225 k-points, 5 steps): 15 s on 4 vCPUs (Intel Xeon 6975P-C).", "r²SCAN+rVV10 single point with band energies (8 atoms, 240 k-points, bands at 185 k-points): 27 s on 4 vCPUs (Intel Xeon 6975P-C).", "r²SCAN+rVV10 single point with density of states (8 atoms, 96 k-points, 768-point k-mesh for the density of states): 16 s on 4 vCPUs (Intel Xeon Platinum 8375C).", "r²SCAN+rVV10+SOC single point with density of states (8 atoms, 96 k-points, 768-point k-mesh for the density of states): 97 s on 4 vCPUs (Intel Xeon Platinum 8259CL).", "Together these used 16 vCPU-minutes."]}}